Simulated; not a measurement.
{"formula": "Sr2ZnO3", "space_group": "Pnma", "property": "point defect", "of": {"defect": "F on O's site", "site": ["O", "4c", 0.1655, 0.25, 0.7667]}, "method": {"name": "HSE06 supercell at one k-point, with the atoms held where r²SCAN left them after a search in PBEsol, and corrected for its size", "program": "VASP 6.6.1, with our DFT code for the band gap and the permittivities, and pydefect 0.10.1 for the correction", "known_error": "Twenty donors' levels were 0.13 eV from measured ones on average, but the eight deeper than 0.1 eV were 0.3 off and the worst 1.2."}, "notes": ["Charges from +1 to −1 were calculated, in a supercell of 96 atoms whose images lie 10.0 Å apart. There, at one mean-value k-point, away from Γ, VASP relaxed twelve defect structures with PBEsol, and then, with r²SCAN, the best at each charge that the defect held. A relaxation stops, often at its first step in the second functional, once it is predicted to gain under 4 meV more in the first or 8 meV in the second, and that gain is counted. One that runs out of steps may have up to 50 meV left. The size correction (after Kumagai and Oba) uses a static permittivity of 12.6 to 13.7 by axis. Of three sites it is on the one that is lowest at a charge of +1, by 0.33 and 0.56 eV in PBEsol. Its other charges were started only there, and on another site its levels may differ.", "Only the nearest neighbours are listed, so longer bonds may be left out.", "The remaining notes are on the crystal's structure and ground state.", "The gap in r²SCAN is typically 20 to 30% too narrow, by our tests."], "caution": "Some of these results are doubtful; see the notes after them.", "structure": {"cell": {"a": 7.222, "b": 3.485, "c": 13.917}, "sites": [["Sr", "4c", 0.0912, 0.25, 0.2175], ["Sr", "4c", 0.2196, 0.25, 0.9514], ["Zn", "4c", 0.1121, 0.25, 0.6248], ["O", "4c", 0.0197, 0.25, 0.4], ["O", "4c", 0.1655, 0.25, 0.7667], ["O", "4c", 0.363, 0.25, 0.5711]], "relaxed_in": "r²SCAN", "starting_structure": "a guess, made by putting other elements into another crystal's structure, and relaxing or resizing it with learned potentials"}, "values": {"host_band_gap_eV": 4.3, "stable_charges": [1, 0], "further_charges_may_be_stable": true, "transition_levels": [{"charges": "+1/0", "above_valence_band_eV": 4.27, "below_conduction_band_eV": 0.03, "kind": "shallow donor"}]}, "ground_state": {"method": "r²SCAN", "program": "our DFT code", "energy_above_hull_meV_per_atom": 6, "magnetic_order": "none"}, "notes_on_the_results": {"notes": ["VASP then ran HSE06 on three of the defect's structures and on the perfect cell, with the atoms held. Those are the states that were stable in r²SCAN or might become so, and the hybrid hasn't tested any other charge. The valence-band top is the perfect cell's highest level, moved by r²SCAN's step from its k-point to the true top, and the gap of 4.3 eV is HSE06's by our DFT code.", "As the Fermi level rises through the gap, the defect's charge goes from +1 to 0. (+1/0) is shallow: no deeper state of its electron was found, and a hydrogen-like model with a calculated band mass of 0.35 free-electron masses binds it by roughly 0.027 eV. No negative state was found to be stable in the gap (but no starting structure put a second electron into the first one's distortion).", "Counting from the valence-band top, the study from r²SCAN's energies, in the same gap, has (+1/0) at 4.06 eV. That study's energy at a charge of 0 isn't plain r²SCAN's, whose self-interaction tends to spread a carrier. The trapped electron's energy is taken from its orbital, as calculated in the same structure without that carrier. Not all of that study's levels are settled.", "At a charge of +1, it has 5 Sr at 2.57 to 2.62 Å, 1 Zn at 2.73 Å and 1 O at 3.02 Å, where O had 1 Zn at 2.01 Å, 5 Sr at 2.55 to 2.60 Å and 1 O at 3.14 Å.", "At a charge of −1 the extra electrons spread widely from each of the search's usual starting structures that settled in PBEsol, whose conduction band lies too low. So three distorted starting structures were relaxed again at a k-point where that band lies 0.74 eV higher. The lowest structure that kept those electrons localised was relaxed in r²SCAN at the usual k-point, and kept them there too.", "A shallow level's depth isn't the hybrid's own, since the model takes its mass and permittivity from the study in r²SCAN. HSE06 often makes so wide a gap too narrow, by a few tenths of an eV or, in the widest, by over 2 eV, so levels may lie further from one edge or both than is given, and one just inside the true gap may be missed."]}, "run_times": {"this_property": ["Our DFT code, r²SCAN single point (24 atoms, 30 k-points): 18 s on 4 vCPUs (AMD EPYC).", "Our DFT code, HSE06 single point (24 atoms, 24 k-points): 64 s on 16 vCPUs (AMD EPYC).", "Our DFT code, r²SCAN single point with band energies (24 atoms, 72 k-points, bands at 4 k-points): 26 s on 4 vCPUs (AMD EPYC).", "Our DFT code, r²SCAN DFPT Γ-point phonons, permittivity and Born charges with their ground state (24 atoms, 30 k-points, further k-points of its own for the field's response): 78 s on 16 vCPUs (AMD EPYC).", "pydefect, finite-size charge corrections, 17 runs: 2 to 4 s each on 4 vCPUs (AMD EPYC), summing to 51 s.", "Its runs, timed or not, include those on the perfect crystal, and the semilocal search for the defect's structures."]}}